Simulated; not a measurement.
{"formula": "MnAlTeO6", "space_group": "C2/c", "property": "magnetic ordering temperature, exchange couplings and magnons", "method": {"name": "r²SCAN+U (U = 1.7 eV on Mn) fit to collinear orders' energies, with a classical Monte Carlo", "program": "The DFT code and UppASD 6.0.2", "known_error": "On oxides and fluorides with a U it was mostly too low, and came within a quarter of the measured ordering temperature for 7 of 9 in our first test but only 1 of 11 in a second, where it gave 0.1 to 2 times the measured one, and it was far too high for a ferromagnetic iodide."}, "notes": ["These values belong to the calculated collinear order, which may well not be the real one, and another order would have others.", "The couplings are from the energies of collinear orders, with the relaxed crystal held. 15 runs were made, in cells of up to 72 atoms. The k-meshes have 24 to 54 points.", "The model leaves out anisotropy, which can hold a collinear order against a small gain.", "The Curie–Weiss temperature is much rougher than an ordering temperature, and can have the wrong sign where couplings compete.", "A coupling's neighbours are the number of such pairs that an atom of its first site has, on average.", "With the same couplings, quantum spins S would have mean-field and Curie–Weiss temperatures (S + 1)/S times as large as these classical ones.", "With a U the couplings and magnons may still be too strong. Classical spins order too low, which can hide that in the temperature.", "The values leave out spin–orbit coupling.", "The remaining notes are on the crystal's structure and ground state.", "In our tests on oxides, the gap in r²SCAN with a U missed measured ones by 0.5 eV on average, and was about as often too wide as too narrow.", "r²SCAN+U can choose the wrong magnetic order, or give one to a crystal that really has none.", "With a U, an order of the d orbitals can distort a crystal far more than it really does."], "values": {"curie_temperature_K": null, "mean_field_temperature_K": null, "curie_weiss_temperature_K": 64, "model_keeps_the_order": false, "magnon_bandwidth_meV": null, "mean_spins_with_what_they_induce_μB": {"Mn": 4.0}, "chief_couplings": [{"pair": "Mn–Mn", "distance_Å": 4.39, "neighbours": 2, "J_meV": -0.37}, {"pair": "Mn–Mn", "distance_Å": 4.89, "neighbours": 2, "J_meV": 0.03}, {"pair": "Mn–Mn", "distance_Å": 4.96, "neighbours": 2, "J_meV": -0.41}, {"pair": "Mn–Mn", "distance_Å": 4.96, "neighbours": 2, "J_meV": -0.07}, {"pair": "Mn–Mn", "distance_Å": 6.52, "neighbours": 2, "J_meV": 1.9}, {"pair": "Mn–Mn", "distance_Å": 6.65, "neighbours": 4, "J_meV": 3.61}]}, "structure": {"cell": {"a": 4.894, "b": 8.628, "c": 8.784, "beta": 91}, "sites": [["Mn", "4a", 0, 0, 0], ["Al", "4e", 0, 0.3187, 0.25], ["Te", "4e", 0, 0.6523, 0.25], ["O", "8f", 0.1567, 0.4852, 0.3679], ["O", "8f", 0.1704, 0.1581, 0.3714], ["O", "8f", 0.1854, 0.1921, 0.8629]], "relaxed_in": "r²SCAN+U (U = 1.7 eV on Mn)", "starting_structure": "a calculated one from the Alexandria database"}, "ground_state": {"method": "r²SCAN+U", "program": "dft", "energy_above_hull_meV_per_atom": 81, "magnetic_order": "ferromagnetic"}, "notes_on_the_results": {"notes": ["They are fitted to E = −Σ J e·e over pairs of unit vectors, so a positive J favours parallel spins. There are 7 couplings, out to 6.7 Å, which take in those of longer bonds. Of the couplings, 1 is too small to tell from none, and taken as none. The fit has no separate term for one bond within that reach, at 6.63 Å, so its coupling is either missing or taken in by others. The fit misses the energies by 0.03 meV per spin, where those energies span 18 meV per spin.", "All of one atom's couplings add up to: Mn +16.6 meV.", "Cooled in UppASD, the model ends in a spiral with a period of about 6.6 Å, 1.2 meV per spin below this order. That gain is 12.8% of the cooled state's energy. In that state the Mn–Mn pairs at 4.39 Å that are parallel in this order have a mean cosine of −0.50, and the Mn–Mn pairs at 4.96 Å that are parallel in this order have a mean cosine of −0.56.", "In a classical Monte Carlo (UppASD) the cooled state orders at 54 K, against 74 K in mean field. Since that state isn't the collinear order that was calculated, neither of its temperatures is given as a value.", "The remaining notes are on the crystal's structure and ground state.", "The crystal's relaxation began in space group P-31c with 18 atoms in the primitive cell, and didn't keep that symmetry."]}, "run_times": {"this_property": ["r²SCAN+U single point, 15 runs (spin-polarised): from 16 s (36 atoms, 54 k-points) to 59 s (72 atoms, 36 k-points) on 16 vCPUs (AMD EPYC), summing to 8.7 min.", "UppASD, classical Heisenberg Monte Carlo temperature scan with the model's ground state (4 spins and 28 couplings per cell, supercells of some thousands of spins): 30 s on 16 vCPUs (AMD EPYC).", "Together these used 2.4 vCPU-hours."]}}